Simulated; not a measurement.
{"reaction": "[Y(OMe)3]2 → 2 Y(OMe)3", "what": "Splitting the dimer of trimethoxoyttrium, in the gas", "ligands": {"OMe": "methoxo"}, "about": "Each species is calculated as one uncharged molecule in vacuum, in its lowest form found, whatever its form in a real solid, liquid or vapour. Molecules are chosen to fill series, and some have never been made.", "series": ["Splitting the dimer of M(OMe)3, in the gas", "Splitting the dimer of YZ3, in the gas"], "method": {"program": "The DFT code, in Gaussian basis sets, with all electrons and scalar relativity (X2C).", "structures": "Shapes, conformers and spins were searched with the learned potential OrbMol-v2. The lowest few of each spin were then relaxed in PBE0-D3(BJ), which also gave the harmonic vibrations. That used x2c-TZVPPall on C and H, and the energies' basis on other atoms.", "energies": "Single points on those structures, each with a search for lower electronic states, in x2c-TZVPPall (quadruple zeta from K on) with added diffuse functions, and with no counterpoise correction. Open shells are unrestricted, and so is a singlet where that lowers it. Each species has the spin that is lowest in ωB97M-V, which is the main method. ωB97M(2) is a double hybrid.", "CCSD(T)": "On restricted Hartree–Fock orbitals, in x2c-TZVPPall, plus MP2's change on going to x2c-QZVPPall with added diffuse functions. Hf to Hg instead have cc-pwCVTZ-PP and cc-pwCVQZ-PP, with core potentials. The valence is correlated, with any shells just under it, and the rest is frozen. It isn't extrapolated to a complete basis.", "thermal_terms": "An ideal gas at 1 bar, of rigid rotors with PBE0-D3(BJ)'s unscaled harmonic vibrations. The entropy of modes under about 100 cm⁻¹ is damped by Grimme's formula. Only one conformer counts, so entropies and free energies of floppy molecules are rough. All the methods share these terms, and the spin–orbit shift.", "charges_and_bond_orders": "Intrinsic charges and spin populations come from the DFT code's own form of intrinsic atomic orbitals, and bond orders are Wiberg–Mayer indices in similar orbitals.", "spin_orbit_coupling": "Its shift is that of self-consistent two-component PBE0, in a triple-zeta basis with spin–orbit core potentials on heavy atoms. A light degenerate radical has its first-order lowering instead, and a free F, Cl or Br atom has its hydride's shift plus that lowering (an atom's from the DFT code's built-in PBE atom)."}, "check_against_measurements": "This reaction counts as unchecked, as the check had too few cases like it. On 20 measured enthalpies of splitting dimers (halides of Li, Na, K, Al, Ga, In, Sn and Fe, and Al2Me6), ωB97M-V is off by a mean of 5 kJ/mol (3.1%), and passes the marks that were set beforehand.", "check_of_the_search": "Of 139 random reactions that were searched again, with 2.5 times the effort and other random starts, 0 of 263 species and 2 of 32 saddles came out over 4 kJ/mol lower. The largest fall in a barrier was 41 kJ/mol (13%). The reaction enthalpies moved by a mean of 0.1 kJ/mol (0.04%). That leaves out 1 whose repeat hadn't ended.", "products_less_reactants": {"enthalpy_at_298_K_kJ_per_mol": {"ωB97M-V": 251.3, "PBE0-D3(BJ)": 245.3, "r²SCAN-D4": 247.3, "ωB97M(2)": 255.8, "CCSD(T)": 264.8}, "agreement": "The 5 values agree on its sign. They span 19 kJ/mol, or 8% of ωB97M-V's.", "its_parts_kJ_per_mol": {"ωB97M-V electronic energy": 256.8, "spin–orbit shift": 0.0, "PBE0-D3(BJ) zero-point energy": -4.7, "heating to 298 K": -0.9}, "PBE0-D3(BJ)_entropy_at_298_K_J_per_mol_K": 195, "ωB97M-V_Gibbs_energy_at_1_bar_kJ_per_mol": {"298 K": 193, "500 K": 151, "700 K": 109}, "D3(BJ)_dispersion's_part_of_PBE0's_value_kJ_per_mol": 19.9}, "ceilings_on_the_rate": {"method": "A rough ceiling, as no path was searched: the equilibrium constant, times the rate at which the two products would rejoin if every collision of hard spheres 5 Å across did so, and at most kT/h. A barrier to rejoining, a change of spin or the need to line up makes the real rate lower, perhaps by powers of ten. It's the forward rate alone, in the high-pressure limit, so a small molecule at a reactor's pressure can be far slower, and a surface far faster. The rates aren't checked against measurements, and an error of 10 kJ/mol changes one 8-fold at 300 °C. The methods share their entropies, whose error can be tenfold too, and isn't in the spread.", "200 °C": {"log10_of_the_rate_per_s": {"ωB97M-V": -8.0, "PBE0-D3(BJ)": -7.3, "r²SCAN-D4": -7.5, "ωB97M(2)": -8.5, "CCSD(T)": -9.5}, "spread_across_methods_in_powers_of_ten": 2.1, "in_ωB97M-V": {"set_by": "the products' parting", "ΔH_kJ_per_mol": 248, "log10_of_the_prefactor_of_exp(−ΔH/RT)_per_s": 19.5}}, "300 °C": {"log10_of_the_rate_per_s": {"ωB97M-V": -3.1, "PBE0-D3(BJ)": -2.6, "r²SCAN-D4": -2.7, "ωB97M(2)": -3.5, "CCSD(T)": -4.3}, "spread_across_methods_in_powers_of_ten": 1.8, "in_ωB97M-V": {"set_by": "the products' parting", "ΔH_kJ_per_mol": 247, "log10_of_the_prefactor_of_exp(−ΔH/RT)_per_s": 19.4}}, "400 °C": {"log10_of_the_rate_per_s": {"ωB97M-V": 0.3, "PBE0-D3(BJ)": 0.8, "r²SCAN-D4": 0.6, "ωB97M(2)": 0.0, "CCSD(T)": -0.7}, "spread_across_methods_in_powers_of_ten": 1.5, "in_ωB97M-V": {"set_by": "the products' parting", "ΔH_kJ_per_mol": 245, "log10_of_the_prefactor_of_exp(−ΔH/RT)_per_s": 19.3}}}, "species": [{"species": "[Y(OMe)3]2", "name": "trimethoxoyttrium dimer", "formula": "C6H18O6Y2", "spin": "singlet", "starts_relaxed": {"by the learned potential": 88, "by DFT, until clearly higher": 3}, "in_PBE0-D3(BJ)": {"bonds_to_the_centre": [{"ligand": "OMe", "count": 4, "distances_Å": {"Y–O": 2.022}, "bond_order": 0.9, "relaxed_force_constant_N_per_m": 291, "ligand's_intrinsic_charge_e": -0.47}, {"ligand": "OMe", "count": 2, "binds": "bridging", "distances_Å": {"Y–O": [2.236, 2.237]}, "sum_of_those_bonds'_orders": 0.92, "ligand's_intrinsic_charge_e": -0.46}], "angles_degrees": {"O–Y–O": [77, 110, 117, 118]}, "distance_between_the_centres_Å": 3.501, "bond_order_between_the_centres": 0.0, "centre's_charge_e": {"intrinsic": 1.39, "Bader": 2.24}, "dipole_moment_D": 0.03, "highest_filled_level_eV": -7.14, "orbital_gap_eV": 6.22, "zero_point_energy_kJ_per_mol": 647.8, "entropy_at_298_K_J_per_mol_K": 750, "strongest_harmonic_infrared_bands_[cm⁻¹,km/mol]": [[1104, 449], [1197, 1258], [1216, 579], [2977, 664], [3032, 460]], "atoms_Å": "Y 0.000 0.000 0.000; C -2.242 1.111 2.305; O -1.359 0.698 1.324; H -1.936 0.760 3.300; H -2.308 2.206 2.350; H -3.255 0.731 2.119; C -0.871 -2.561 -1.843; O -0.774 -1.158 -1.748; H -0.516 -2.919 -2.816; H -1.907 -2.889 -1.715; H -0.260 -3.055 -1.078; C 2.805 -1.415 1.306; O 1.677 -0.869 0.720; H 3.597 -0.665 1.429; H 2.585 -1.826 2.299; H 3.218 -2.229 0.696; Y -0.551 0.282 -3.446; C 1.669 -0.863 -5.756; O 0.792 -0.435 -4.775; H 1.234 -1.669 -6.361; H 2.601 -1.246 -5.321; H 1.937 -0.049 -6.442; C 0.350 2.837 -1.602; O 0.230 1.437 -1.698; H 0.018 3.199 -0.621; H 1.388 3.150 -1.746; H -0.267 3.343 -2.354; C -3.345 1.733 -4.735; O -2.222 1.170 -4.158; H -3.733 1.113 -5.554; H -3.129 2.725 -5.152; H -4.154 1.854 -4.003"}}, {"species": "Y(OMe)3", "name": "trimethoxoyttrium", "formula": "C3H9O3Y", "spin": "singlet", "starts_relaxed": {"by the learned potential": 32, "by DFT, until clearly higher": 1}, "in_PBE0-D3(BJ)": {"bonds_to_the_centre": [{"ligand": "OMe", "count": 3, "distances_Å": {"Y–O": 2.024}, "bond_order": 0.88, "relaxed_force_constant_N_per_m": 293, "ligand's_intrinsic_charge_e": -0.48}], "angles_degrees": {"O–Y–O": [120]}, "centre's_charge_e": {"intrinsic": 1.44, "Bader": 2.24}, "dipole_moment_D": 0.01, "highest_filled_level_eV": -7.12, "orbital_gap_eV": 5.73, "zero_point_energy_kJ_per_mol": 321.5, "entropy_at_298_K_J_per_mol_K": 473, "strongest_harmonic_infrared_bands_[cm⁻¹,km/mol]": [[201, 104], [471, 345], [1194, 1306], [2980, 461], [3036, 342]], "atoms_Å": "Y 0.000 0.000 0.000; C -3.337 -0.596 0.352; O -1.983 -0.347 0.210; H -3.644 -1.484 -0.215; H -3.938 0.248 -0.010; H -3.607 -0.762 1.402; C 1.661 -1.205 -2.722; O 0.982 -0.712 -1.621; H 1.700 -0.466 -3.532; H 1.179 -2.106 -3.123; H 2.697 -1.468 -2.471; C 1.662 1.790 2.378; O 0.993 1.060 1.410; H 0.967 2.230 3.105; H 2.240 2.611 1.935; H 2.367 1.161 2.936"}}], "notes_on_the_results": {"remarks": ["The dimer is bridged by 2 OMe."]}, "run_times": ["search over shapes, conformers and spins, with the learned potential OrbMol-v2, 2 runs (16 to 32 atoms): 73 to 871 s each on 4 vCPUs (AMD EPYC).", "PBE0-D3(BJ) relaxations and vibrations, in the DFT code (32 atoms): 900 s on 16 vCPUs (AMD EPYC).", "single points in four functionals, with PBE0's charges and bond orders, in the DFT code (32 atoms): 253 s on 16 vCPUs (AMD EPYC).", "PBE0-D3(BJ) relaxations and vibrations, in the DFT code (16 atoms): 116 s on 8 vCPUs (AMD EPYC).", "single points in four functionals, with PBE0's charges and bond orders, in the DFT code (16 atoms): 115 s on 8 vCPUs (AMD EPYC).", "PBE0 single points without and with spin–orbit coupling, in the DFT code (32 atoms): 41 s on 16 vCPUs (AMD EPYC).", "CCSD(T) in a triple-zeta basis, and MP2 in a quadruple-zeta one, in the DFT code (32 atoms): 68 s on one H200.", "PBE0 single points without and with spin–orbit coupling, in the DFT code (16 atoms): 14 s on 4 vCPUs (AMD EPYC).", "CCSD(T) in a triple-zeta basis, and MP2 in a quadruple-zeta one, in the DFT code (16 atoms): 297 s on 16 vCPUs (AMD EPYC)."]}